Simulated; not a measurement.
{"formula": "TiV2O6", "space_group": "Cm", "property": "piezoelectric response", "method": {"name": "r²SCAN+U (U = 1.4 eV on Ti and 1 eV on V), from the Berry phases and stresses of strained cells, the Born charges and the vibrations at Γ, at 0 K, with those charges from Berry phases, and with the electronic permittivity in HSE06, in its magnetic order and averaged over that order's domains", "program": "dft", "known_error": "In our tests of r²SCAN on three crystals like wurtzite, d₃₃ was 2 to 20% from the measured one, and a soft crystal's coefficients, or those whose electrons' and atoms' parts largely cancel, can be much further off; none of those tests was on a magnet."}, "notes": ["Perturbation theory here doesn't take r²SCAN with spin, so the electronic permittivity, on which k² and g rest in part, is HSE06's. In our tests HSE06's electronic permittivity was 5% below the measured one in MnO, and 7 to 25% below PBEsol+U's in four oxides.", "The coefficients are the independent ones of one structural domain, in Voigt's notation, with x along a and y in the plane of a and b. e is for a held strain, and d for a free crystal.", "The remaining notes are on the crystal's structure and ground state.", "r²SCAN+U can choose the wrong magnetic order, or give one to a crystal that really has none.", "A U can give moments to a compound with one d electron that really has none, as it does the metal SrVO₃, and VO₂, whose ions really pair."], "values": {"largest_longitudinal_e_C_per_m2": 2.0, "largest_longitudinal_d_pC_per_N": 8.6, "largest_shear_d_pC_per_N": 12.8, "size_of_hydrostatic_d_pC_per_N": 8.1, "largest_longitudinal_g_mV_m_per_N": 43.5, "largest_thickness_coupling_k2_percent": 5.1, "largest_shear_thickness_coupling_k2_percent": 6.3, "largest_clamped_film_e31f_C_per_m2": 2.02, "largest_harvesting_figure_GPa": 18.3, "e_C_per_m2": {"e11": 0.82, "e12": -1.44, "e13": 1.36, "e15": -1.0, "e24": 0.27, "e26": -0.27, "e31": -0.55, "e32": -0.61, "e33": -1.82, "e35": -0.48}, "d_pC_per_N": {"d11": 3.6, "d12": -7.2, "d13": 4.1, "d15": -9.8, "d24": 2.6, "d26": -4.5, "d31": -0.4, "d32": -0.4, "d33": -7.3, "d35": -9.4}, "elastic_constants_GPa": {"C11": 208, "C12": 90.5, "C13": 99.5, "C22": 357, "C23": 108, "C33": 308, "C44": 80.3, "C55": 95.7, "C66": 52.5, "C15": -31.7, "C25": -36.9, "C35": -53.4, "C46": -13.4}}, "structure": {"cell": {"a": 9.202, "b": 3.829, "c": 5.902, "beta": 108.9}, "sites": [["Ti", "2a", 0, 0, 0], ["V", "2a", 0.077, 0, 0.5767], ["V", "2a", 0.726, 0, 0.3418], ["O", "2a", 0.176, 0, 0.8713], ["O", "2a", 0.1883, 0, 0.3442], ["O", "2a", 0.5487, 0, 0.0601], ["O", "2a", 0.59, 0, 0.5251], ["O", "2a", 0.8877, 0, 0.2372], ["O", "2a", 0.8936, 0, 0.6829]], "relaxed_in": "r²SCAN+U (U = 1.4 eV on Ti and 1 eV on V)", "starting_structure": "a calculated one from the Alexandria database"}, "ground_state": {"method": "r²SCAN+U", "program": "dft", "energy_above_hull_meV_per_atom": 91, "magnetic_order": "antiferromagnetic", "kind_of_order_is_decided_in_this_method": false}, "notes_on_the_results": {"notes": ["The longitudinal e is largest in size along (x, y, z) = (−0.60, 0.00, 0.80), at −2.00 C/m². Of that, −0.14 comes from the electrons with the atoms held, and −1.86 from the atoms' shifts.", "A plate's most nearly longitudinal thickness vibration has a coupling k² of up to 5.1%, with the plate's normal along (x, y, z) = (0.59, 0.00, 0.81). Along it, the static permittivity with the cell held is 18.4, and the stiffness against stretching is 201 GPa. A shear thickness vibration's k² is up to 6.3%, with the normal along (x, y, z) = (0.88, 0.47, 0.05). Its motion is along (x, y, z) = (−0.34, 0.74, 0.58), with an e of 1.10 C/m² in size and a stiffness at zero field of 78.8 GPa. The static permittivity along that normal is 26.1.", "In a film that its substrate holds in the plane, the transverse coefficient e₃₁,f, which is the charge on its faces for a stretch in the plane, is up to 2.02 C/m² in size, with the film's normal along a. With that normal, e₃₁,f is −2.02 C/m² for a stretch along (x, y, z) = (0.00, 1.00, 0.00), against +0.60 for one across that. Of the −2.02, −0.14 comes from the electrons with the atoms held, and −1.88 from the atoms' shifts. The harvesting figure e₃₁,f²/ε is up to 18.3 GPa, with the normal along (x, y, z) = (0.98, 0.00, 0.22), where e₃₁,f is 1.89 C/m² in size and the film's relative permittivity is 22.0.", "In size, the largest longitudinal d is 8.6 pC/N, along (x, y, z) = (0.39, 0.00, 0.92). The largest voltage coefficient g of a plate with electrodes on its faces, which is d over the free crystal's permittivity, both along its normal, is 43.5 mV m/N, along (x, y, z) = (0.59, 0.00, 0.80). The largest shear coefficient of any cut is 12.8 pC/N in size, with the field along (x, y, z) = (0.85, 0.00, 0.52), and the shear in the plane normal to the field. The hydrostatic coefficient, which is the polarisation that an equal pressure on all sides gives, is 8.1 pC/N in size.", "For comparison, the crystal was relaxed again and calculated wholly in PBEsol, with a U of 2.4 eV on V. Its volume there is 0.7% smaller. That gives a largest longitudinal e of 2.39 C/m² and d of 8.6 pC/N. That relaxation, and any run in PBEsol with phonons or Berry phases, count in this record's times, but not in its values."]}, "run_times": {"this_property": ["r²SCAN+U finite-difference Γ-point phonons with their ground state (18 atoms, 140 k-points, spin-polarised): 81 min on 16 vCPUs (AMD EPYC).", "r²SCAN+U single point with Berry-phase polarisation, 68 runs (18 atoms, spin-polarised): from 95 s (175 k-points) to 5.3 min (288 k-points) on 16 vCPUs, summing to 3.8 h.", "HSE06 single point (18 atoms, 45 k-points, spin-polarised): 7.6 min on 16 vCPUs (AMD EPYC).", "HSE06 DFPT permittivity and Born charges with their ground state (18 atoms, 45 k-points, 96-point k-mesh for the field's response in a reduced basis, 12-point k-mesh for the exact exchange in that response, spin-polarised): 72 min on 32 vCPUs (AMD EPYC).", "PBEsol+U single point, 4 runs (18 atoms, spin-polarised): from 11 s (36 k-points, light settings) to 21 s (48 k-points) on 4 vCPUs (AMD EPYC), summing to 65 s.", "PBEsol+U single point (18 atoms, 240 k-points, spin-polarised): 23 s on 16 vCPUs (AMD EPYC).", "PBEsol+U search for the lowest filling of the orbitals, 2 runs (18 atoms, 12 k-points, spin-polarised, light settings): 6 to 22 s each on 4 vCPUs (AMD EPYC).", "PBEsol+U relaxation (18 atoms, 48 k-points, spin-polarised, 7 steps): 17 s on 16 vCPUs (AMD EPYC).", "PBEsol+U single point with band energies, 3 runs (18 atoms, 240 k-points, spin-polarised): from 28 s (bands at 15 k-points) to 78 s (bands at 201 k-points) on 16 vCPUs (AMD EPYC), summing to 2.5 min.", "PBEsol+U DFPT Γ-point phonons, permittivity and Born charges with their ground state (18 atoms, 140 k-points, 192-point k-mesh for the field's response in a reduced basis, spin-polarised): 81 min on 16 vCPUs (AMD EPYC).", "PBEsol+U single point with Berry-phase polarisation, 13 runs (18 atoms, 175 k-points, spin-polarised): 75 s to 2.0 min each on 16 vCPUs, summing to 20 min.", "Together these used 150 vCPU-hours."]}}